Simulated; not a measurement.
{"formula": "Cs2LiV3F12", "space_group": "R-3", "property": "band gap and magnetic moments under pressure", "method": {"name": "r²SCAN+U (U = 1 eV on V), from cells of slightly less and more volume with the shape and atoms relaxed, at 0 K", "program": "dft", "known_error": "In our tests of r²SCAN on nine mostly stiff crystals without moments, the gap's dE/d ln V was on average 1.0 eV from the measured one and its dE/dP 7 meV per GPa, though a soft crystal's error per GPa can be many times that, and those tests say nothing of a magnet's slopes."}, "notes": ["The remaining notes are on the crystal's structure and ground state.", "In our tests on five chlorides and bromides, the gap in r²SCAN with a U was up to 1.5 eV too narrow. We have tested no fluoride, whose gap may be several eV too narrow.", "r²SCAN+U can choose the wrong magnetic order, or give one to a crystal that really has none.", "With a U, an order of the d orbitals can distort a crystal far more than it really does."], "caution": "Some of these results are doubtful; see the notes after them.", "values": {"gap_slope_with_pressure_meV_per_GPa": -9.2, "gap_slope_with_log_volume_eV": 0.42, "least_direct_gap_slope_with_log_volume_eV": 0.26, "log_moment_slope_with_log_volume": 0.02, "hydrostatic_bulk_modulus_GPa": 45.3}, "structure": {"cell": {"a": 7.374, "c": 17.724}, "sites": [["Cs", "6c", 0, 0, 0.3696], ["Li", "3a", 0, 0, 0], ["V", "9d", 0.5, 0, 0.5], ["F", "18f", 0.0683, 0.5283, 0.603], ["F", "18f", 0.074, 0.5419, 0.8547]], "relaxed_in": "r²SCAN+U (U = 1 eV on V)", "starting_structure": "a calculated one from the Materials Project"}, "ground_state": {"method": "r²SCAN+U", "program": "dft", "energy_above_hull_meV_per_atom": 0, "band_gap_eV": 1.71, "magnetic_order": "ferromagnetic", "kind_of_order_is_decided_in_this_method": false}, "notes_on_the_results": {"notes": ["With 2% less and more volume (steps of 0.02 in ln V), and the shape and atoms relaxed, in the same magnetic order, the pressure changes by +0.95 and −0.86 GPa, which is a bulk modulus of 45.3 GPa. Each 1% of volume changes a by 0.26% and c by 0.47%.", "The r²SCAN+U gap changes by −8 meV when squeezed and by +9 meV when stretched, so dE/d ln V is 0.42 eV and dE/dP is −9.2 meV per GPa.", "The least direct gap changes by −5 meV when squeezed and by +6 meV when stretched, so its dE/d ln V is 0.26 eV and its dE/dP is −5.8 meV per GPa.", "The integral of the spin density's size, which is 0.35 μB per atom, changes by −0.04% when squeezed and by +0.04% when stretched, so d ln m/d ln V is 0.02. The net moment doesn't change.", "A slope of under 1 eV in the volume is within the method's error, so even its sign is unsure.", "The remaining notes are on the crystal's structure and ground state.", "The crystal's structure is within 0.1 Å of space group R-3m.", "The crystal's relaxation began in space group R-3m with 18 atoms in the primitive cell, and didn't keep that symmetry.", "The magnetic order is undecided, since the lowest states are too close to rank with confidence."]}, "run_times": {"this_property": ["r²SCAN+U relaxation in a fixed cell, 5 runs (18 atoms, 5×5×5 k-mesh, spin-polarised): from 27 s (1 step) to 63 s (5 steps) on 16 vCPUs (Intel Xeon), summing to 3.6 min.", "r²SCAN+U single point with band energies, 3 runs (18 atoms, 5×5×5 k-mesh, bands at 16 k-points, spin-polarised): 16 to 18 s each on 16 vCPUs (Intel Xeon), summing to 51 s.", "Together these used 71 vCPU-minutes."]}}